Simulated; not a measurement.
{"formula": "MgSb4Se7", "space_group": "P-3m1", "property": "electronic permittivity and Born charges", "method": {"name": "HSE06 perturbation theory, with the ions held, on the structure from r²SCAN+rVV10", "program": "dft", "known_error": "In our tests of HSE06 on 19 crystals without moments, the electronic permittivity was typically 2% from the measured one, and at worst 35% too low."}, "notes": ["The structure's stability wasn't tested in HSE06.", "The remaining notes are on the crystal's structure and ground state.", "The ground state's two gaps alone don't show whether spin–orbit coupling has inverted the bands.", "With spin–orbit coupling a gap in r²SCAN+rVV10 is usually too narrow, unless the bands are inverted, so it needn't be nearer the real one than the gap without."], "caution": "Some of these results are doubtful; see the notes after them.", "values": {"electronic_permittivity": null, "refractive_index": null, "principal_refractive_indices": null, "birefringence": null, "reflectance_below_the_gap": null, "electronic_polarisability_Å3_per_formula_unit": null, "electronic_permittivity_tensor": null, "born_charges_e": null}, "structure": {"cell": {"a": 4.014, "c": 22.511}, "sites": [["Mg", "1a", 0, 0, 0], ["Sb", "2d", "1/3", "2/3", 0.1526], ["Sb", "2d", "1/3", "2/3", 0.4164], ["Se", "1b", 0, 0, 0.5], ["Se", "2c", 0, 0, 0.2204], ["Se", "2d", "1/3", "2/3", 0.6525], ["Se", "2d", "1/3", "2/3", 0.934]], "relaxed_in": "r²SCAN+rVV10", "starting_structure": "a calculated one from the Alexandria database"}, "ground_state": {"method": "r²SCAN+rVV10", "program": "dft", "energy_above_hull_meV_per_atom": 24, "magnetic_order": "none"}, "notes_on_the_results": {"notes": ["The numbers that follow are only as calculated, and are too unsure to count as results. The response to a field didn't converge with the k-points of our usual mesh, and no finer one was run. The DFT code puts the error of ε∞ at 4.7.", "Electronic permittivity ε∞, with the ions held: 18.82 in the plane of a and b and 11.15 along c, with a mean of 16.26. Well below the gap and above the vibrations, the mean gives a refractive index of 4.033, and the birefringence is 1.000, with the lower index for a field along c.", "Born charges in e, as means over directions, with their range over an element's sites: Mg +3.33, Sb +5.10 to +5.77, Se −4.40 to −2.88.", "Where the gap without exact exchange is narrow or closed, as it is here, HSE06's electronic permittivity can be far off.", "Spin–orbit coupling may invert the bands, and these values, which leave it out, could then be far off.", "The remaining notes are on the crystal's structure and ground state.", "In r²SCAN+rVV10, a gap as narrow as this crystal's is often half the real one, or less."]}, "run_times": {"this_property": ["HSE06 single point (12 atoms, 36 k-points): 25 s on 16 vCPUs (Intel Xeon).", "HSE06 DFPT permittivity and Born charges with their ground state (12 atoms, 36 k-points, 200-point k-mesh for the field's response in a reduced basis, 9-point k-mesh for the exact exchange in that response): 30 min on 32 vCPUs (Intel Xeon).", "Together these used 16 vCPU-hours."]}}